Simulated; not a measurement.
{"formula": "SiCl2", "space_group": "C2/c", "property": "band gap", "method": {"name": "HSE06, without phonons or spin–orbit coupling, but for the values that name the coupling", "program": "dft", "known_error": ""}, "notes": ["HSE06's band edges were sought on its k-mesh, at points where the ground state's bands lie at or near their edges, and where its own levels pointed to a narrower gap. So a place that symmetry doesn't fix is usually taken from those bands, and is only rough.", "Coordinates of k are in the reciprocal axes of the conventional cell.", "The remaining notes are on the crystal's structure and ground state.", "A real form can lie above another if it is made at high pressure or temperature. DFT can also misrank two forms, as r²SCAN puts rutile above anatase, and hcp Co above bcc."], "structure": {"cell": {"a": 17.456, "b": 9.643, "c": 13.219, "beta": 110.49}, "sites": [["Si", "8f", 0.1177, 0.199, 0.4875], ["Si", "8f", 0.1459, 0.4046, 0.411], ["Si", "8f", 0.2173, 0.0285, 0.5023], ["Cl", "8f", 0.008, 0.1158, 0.3943], ["Cl", "8f", 0.0718, 0.439, 0.9271], ["Cl", "8f", 0.1173, 0.2509, 0.6376], ["Cl", "8f", 0.1294, 0.3745, 0.2514], ["Cl", "8f", 0.1957, 0.1415, 0.081], ["Cl", "8f", 0.2029, 0.0162, 0.845]], "relaxed_in": "r²SCAN+rVV10", "starting_structure": "a measured one from the Crystallography Open Database"}, "values": {"band_gap_eV": 3.58, "gap_type": "indirect, but nearly direct", "valence_top_at": "near k = (0.33, 0.22, −0.44)", "conduction_bottom_at": "Γ", "least_direct_gap_eV": 3.59, "least_direct_gap_at": "Γ", "band_gap_with_spin_orbit_eV": 3.58}, "ground_state": {"method": "r²SCAN+rVV10", "program": "dft", "energy_above_hull_meV_per_atom": 92, "band_gap_eV": 2.86, "magnetic_order": "none"}, "notes_on_the_results": {"notes": ["At their nearest, the two edges' k-points lie 0.26 Å⁻¹ apart.", "Spin–orbit coupling doesn't change the gap in r²SCAN on this structure, and so is taken not to change HSE06's.", "The remaining notes are on the crystal's structure and ground state.", "Another structure of this formula, one from the Materials Project in space group Pnma, whose strongest bonds, judged by their lengths, form chains, lies 17 meV per atom below the crystal."]}, "run_times": {"this_property": ["HSE06 single point with band energies (36 atoms, 9 k-points, bands at 7 k-points): 49 s on 32 vCPUs (Intel Xeon).", "r²SCAN single point, 2 runs (36 atoms): 10 s (15 k-points) and 25 s (48 k-points) on 16 vCPUs (Intel Xeon).", "r²SCAN single point with band energies, 2 runs (36 atoms, 15 k-points): 44 s (bands at 28 k-points) and 78 s (bands at 51 k-points) on 16 vCPUs (Intel Xeon).", "r²SCAN+SOC single point with band energies (36 atoms, 15 k-points, with a search for the band edges over many further k-points): 56 s on 16 vCPUs (Intel Xeon).", "Together these used 83 vCPU-minutes.", "Of these, the runs added for a study of the band edges with spin–orbit coupling (methods run: r²SCAN, r²SCAN+SOC) used 57 vCPU-minutes.", "A calculation may also rest on runs that weren't added for it."]}}